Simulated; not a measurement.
{"formula": "Ir2NiGa", "space_group": "P4/mmm", "property": "relaxed structure and formation energy", "method": {"name": "r²SCAN", "program": "our DFT code", "known_error": "On magnetic metals in our tests, it missed measured formation enthalpies by 0.08 eV per atom and volumes by 2% on average. Its competing phases and elements may have used any of our builds. Put on one zero, their energies agreed within 0.13 meV per atom in nine of ten, but about one magnetic run in fifty ended in another state."}, "notes": ["A learned potential took the relaxation's first steps, and DFT finished it. No distortion of lower symmetry was looked for, except any that an order of spins or orbitals brings, so the crystal may be unstable against one.", "The values with spin–orbit coupling rest on a further run, with no atom moved and the spins started along c. All the others leave it out. In our tests on six compounds, our DFT code and VASP differed by 0.01 eV per atom on average in the coupling's effect on the formation energy.", "The hull is built from a list of measured and predicted phases of these elements, in the same method. Most of those were relaxed by a learned potential and then loosely by DFT, which in a few left the potential's cell as it was.", "In our tests the cohesive energies of 22 transition metals missed by 0.4 eV per atom on average, and a compound carries its elements' errors in proportion.", "The states at the Fermi level are averaged over about 0.1 eV.", "The formation energy is relative to fcc Ir, ferromagnetic fcc Ni and α-Ga."], "caution": "Some of these results are doubtful; see the notes after them.", "values": {"formation_energy_eV_per_atom": -0.225, "energy_above_hull_meV_per_atom": 18, "cohesive_energy_eV_per_atom": 5.66, "band_gap_eV": 0.0, "states_at_fermi_level_per_eV_per_atom": 0.57, "unenhanced_sommerfeld_coefficient_mJ_per_K2_per_mol_of_atoms": 1.33, "density_g_per_cm3": 16.23, "volume_Å3_per_atom": 13.12, "magnetic_order": "antiferromagnetic", "kind_of_order_is_decided_in_this_method": true, "net_moment_μB_per_formula_unit": 0.0, "formation_energy_with_spin_orbit_eV_per_atom": -0.208, "band_gap_with_spin_orbit_eV": 0.0, "states_at_fermi_level_with_spin_orbit_per_eV_per_atom": 0.64, "dimensions_of_bonding": 3, "is_polar": false, "nearest_neighbours_Å": {"Ir–Ga": 2.57, "Ir–Ni": 2.57}, "neighbours": {"Ir": "4 Ni at 2.57 Å, 4 Ga at 2.57 Å and 6 Ir at 2.97 Å", "Ni": "8 Ir at 2.57 Å, 4 Ga at 2.97 Å and 2 Ni at 2.97 Å", "Ga": "8 Ir at 2.57 Å, 4 Ni at 2.97 Å and 2 Ga at 2.97 Å"}, "lowest_mixture_of_other_formulas": [{"formula": "NiIr6Ga5", "space_group": "Immm", "share_of_atoms": 0.429, "formation_energy_eV_per_atom": -0.382, "structure_is_from": "Alexandria"}, {"formula": "Ni3Ga", "space_group": "Pm-3m", "share_of_atoms": 0.286, "formation_energy_eV_per_atom": -0.278, "structure_is_from": "the Materials Project"}, {"formula": "Ir", "share_of_atoms": 0.286}], "energy_above_that_mixture_meV_per_atom": 18}, "structure": {"cell": {"a": 4.2, "c": 2.974}, "sites": [["Ir", "2e", 0, 0.5, 0.5], ["Ni", "1a", 0, 0, 0], ["Ga", "1c", 0.5, 0.5, 0]], "relaxed_in": "r²SCAN", "before_relaxation": {"source": "a calculated one from the Alexandria database", "space_group": "P4/mmm", "cell": {"a": 4.244, "c": 2.988}, "sites": [["Ir", "2e", 0, 0.5, 0.5], ["Ni", "1a", 0, 0, 0], ["Ga", "1c", 0.5, 0.5, 0]]}}, "notes_on_the_results": {"notes": ["Another structure of this formula, one built by analogy with a form of Ir₂FeGa, in space group Fm-3m, lies 13 meV per atom above the crystal.", "Only some starts reach its moments, and DFT often gives such a metal moments that the real one lacks, so this one's may not be real."]}, "run_times": {"relaxation_and_ground_state": ["The learned potential PET-OMat, first guess at the structure, which DFT may not use (4 atoms): 7 s on 4 vCPUs (Intel Xeon).", "Our DFT code, r²SCAN single point, 14 runs: from 5 s (4 atoms, 160 k-points, spin-polarised) to 34 s (16 atoms, 147 k-points, spin-polarised, light settings) on 4 vCPUs (AMD EPYC), summing to 2.7 min.", "Our DFT code, r²SCAN relaxation, 2 runs (4 atoms, 686 k-points): 6 s (5 steps) and 13 s (6 steps) on 4 vCPUs (AMD EPYC).", "Our DFT code, r²SCAN relaxation, 5 runs: from 8 s (8 atoms, 350 k-points, spin-polarised, 4 steps) to 23 s (4 atoms, 3,872 k-points, spin-polarised, 5 steps) on 16 vCPUs (AMD EPYC), summing to 76 s.", "Our DFT code, r²SCAN single point with band energies (8 atoms, 792 k-points, bands at 213 k-points, spin-polarised): 22 s on 16 vCPUs (AMD EPYC).", "Our DFT code, r²SCAN single point with density of states (8 atoms, 250 k-points, 2,000-point k-mesh for the density of states, spin-polarised): 16 s on 16 vCPUs (AMD EPYC).", "Our DFT code, r²SCAN+SOC single point with density of states (8 atoms, 250 k-points, 2,000-point k-mesh for the density of states): 31 s on 16 vCPUs (AMD EPYC).", "Together these used 51 vCPU-minutes."]}}